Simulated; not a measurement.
{"formula": "IF7", "space_group": "Aea2", "property": "orbital make-up of the electronic states", "method": {"name": "r²SCAN+rVV10, with Löwdin's projections of the states", "program": "our DFT code", "known_error": "In our tests on 61 crystals, our DFT code and VASP agreed within 0.05 eV on a centre and 1 point on a share nine times in ten, but another choice of orbitals often changes a share by 10 to 60% of itself, and typically moves a centre by 0.1 eV, or by 0.3 for an early metal's d and 0.7 for a metal's p."}, "notes": ["Our DFT code projects the states on free atoms' orbitals, made orthogonal by Löwdin's method, and our own script averages over energy, so counts and shares are approximate.", "A shell's centre is the mean energy of the middle 80% of its filled states, over all its element's atoms, and its marks are the means around their 10% and 90% points. Its count includes its share of the bonds, so a formally empty shell has one too.", "What a shell has below the lowest energy that is counted, as in the 2s bands of N, O and F, is left out, so its count can be short.", "Energies are from the valence-band top, and states are counted down to −12 eV. A shell may have gaps between its marks, so its centre is a mean and needn't be a level. Weight in a distant band can pull a mark far out, and the centre too.", "The shares of the highest filled and the lowest empty state are means over any states that are degenerate with them. Those within 0.3 eV can differ, since a flatter band nearby can outweigh that state.", "These states are calculated without spin–orbit coupling, which would split I 5p.", "The remaining notes are on the crystal's structure and ground state.", "In a crystal of molecules, the gap in r²SCAN+rVV10 was typically 35 to 45% narrower than by G₀W₀ in our tests."], "caution": "Some of these results are doubtful; see the notes after them.", "values": {"filled_shells": {"I 5p": {"electrons_per_atom": 1.3, "centre_eV": -6.53, "lower_mark_eV": -6.9, "upper_mark_eV": -5.9}, "F 2p": {"electrons_per_atom": 5.5, "centre_eV": -2.64, "lower_mark_eV": -5.7, "upper_mark_eV": -0.8}}, "shares_within_0.3_eV_of_the_valence_band_top_percent": {"F 2p": 100}, "shares_within_0.3_eV_of_the_conduction_band_bottom_percent": {"F 2p": 60, "the rest": 39}, "shares_of_the_highest_filled_state_percent": {"F 2p": 100}, "shares_of_the_lowest_empty_state_percent": {"F 2p": 59, "the rest": 40}}, "structure": {"cell": {"a": 8.797, "b": 8.452, "c": 5.93}, "sites": [["I", "4a", 0, 0, 0], ["F", "4a", 0, 0, 0.3152], ["F", "8b", 0.1004, 0.08, 0.745], ["F", "8b", 0.1044, 0.1825, 0.0907], ["F", "8b", 0.1676, 0.3736, 0.5114]], "relaxed_in": "r²SCAN+rVV10", "starting_structure": "a calculated one from the Materials Project"}, "ground_state": {"method": "r²SCAN+rVV10", "program": "our DFT code", "energy_above_hull_meV_per_atom": 0, "magnetic_order": "none"}, "notes_on_the_results": {"notes": ["The rest of the states lies in shells that aren't named, such as most elements' outer s, or in no orbital, as between the atoms. At the lowest empty state it is so large that the named shells are a poor description."]}, "run_times": {"this_property": ["Our DFT code, r²SCAN+rVV10 single point with density of states (16 atoms, 75 k-points, 1,008-point k-mesh for the density of states): 72 s on 16 vCPUs (Intel Xeon)."]}}